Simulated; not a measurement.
{"material": "amorphous SiO₂/largely crystalline HfO₂ with an oxide layer of 75% P and 25% Al", "family": "dipole layers between amorphous silica and largely crystalline hafnia", "design": {"dopant": "P", "codopant": "Al", "share": 25}, "added_cations_1e14_per_cm2": {"Al": 1.81, "P": 5.44}, "method": "Learned potentials made this structure. NEP89 quenched the two films, and PET-MAD relaxed them, and then, with every mass set to 25 u, melted the middle of the stack at 5000 K, held it at 3200 K for 4.5 ps, cooled it to 1400 K in 9 ps and then to 100 K, and relaxed it. r²SCAN at 500 eV (PAW, Γ point, dipole correction) then relaxed it for up to 12 steps, towards 0.12 eV/Å. Atoms tagged 0 stayed where the potentials put them, and those tagged 2 moved as one body. The undoped stacks' and crystalline oxides' values were calculated beforehand in the DFT code, with the same PAW files. A threshold shift is the vacuum step of a blank, which is the same stack with a layer of HfO₂, less this stack's. In trials with P alone, no chain of bonds joined the silica to the hafnia in 3 of 16 cells. The shift of such a cell is that of two separate faces with the oxide between them, and not of a bonded gate stack.", "check_against_measurements": "This method missed its check: for six elements, differences between mean shifts were 0.32 V off, where 0.25 was allowed and predicting no change gives 0.44. That supports a large change's direction, and not its size. The other quantities are unchecked. Measured with Al alone, in other stacks: +40 mV for each 10¹⁴/cm² (Suarez-Segovia et al., IEEE Electron Device Letters), and +0.12 V for 0.56 nm of its oxide (Zheng et al., IEEE Transactions on Electron Devices, 2022). No measured shift was compared for P.", "limits": "There is no silicon channel, gate metal or fixed charge, and the layer was put at the interface by hand. The potentials have no explicit long-range electrostatics. PET-MAD's energies favour large dipoles more than r²SCAN's do, so it probably exaggerates differences between layers. The slab's free faces can set its gap. The melt's height is fixed by an assumed volume for each oxide, which the added thickness mostly repeats.", "note": "This is one small glass. Its step scatters from glass to glass by 0.6 to 1.2 V, depending on the layer, so only the mean of many is a prediction. A state's shares are as the DFT code divides it among the atoms, and another division would give other shares.", "zero_of_the_shifts": "The blank only adds HfO₂ to HfO₂, which should shift nothing, yet its vacuum step lies 0.26 ± 0.05 V from that of the stack with no layer, for an unknown cause. So the zero of these shifts is unsure by about that much, and those from the blank were mostly more negative than the measured ones.", "threshold_shift_of_all_cells_V": {"mean": -0.291, "standard_error": 0.093, "cells": 126, "mean_from_the_stack_with_no_layer": -0.027}, "left_out_of_the_mean_because": "the gap was under 0.2 eV", "r2SCAN": {"vacuum_step_hafnia_less_silica_eV": -4.148, "slab_gap_eV": 0.05, "highest_filled_state_shares": {"Si": 0.07, "O": 0.93, "Hf": 0.0, "P": 0.0, "Al": 0.0}, "lowest_empty_state_shares": {"Si": 0.0, "O": 0.4, "Hf": 0.6, "P": 0.0, "Al": 0.0}, "threshold_shift_V": 2.881, "largest_force_left_eV_per_angstrom": 0.065, "dopants": {"Al": {"effective_coordination_number": 4.42, "oxygen_bond_angstrom": 1.791, "share_of_its_oxygens_on_Si": 0.0, "share_of_its_oxygens_on_Hf": 0.38}, "P": {"effective_coordination_number": 3.78, "oxygen_bond_angstrom": 1.532, "share_of_its_oxygens_on_Si": 0.14, "share_of_its_oxygens_on_Hf": 0.5}}, "Si_O_Si_bridges": 45, "oxygens_on_one_Si": 6, "O_O_bonds": 0}, "structure_from_the_learned_potentials": {"cell_angstrom": [10.5, 10.5, 30.0], "elements": "Si O Si O O O O O O Si O O Si O O O Si O O O Si O O O Si O O O O O Si O Si Si Si Si Si Si O O O O O Si Si O O O Si O O Si O Si Si O O Si O Si O O O O Si O O O O O Si O O O O Hf O O O O Hf O O Hf O Hf Hf O O O O O Hf O Hf O Hf O Hf Hf Hf O Hf O Hf O Hf O Hf O O Hf O O Hf O Hf O O O O O O Hf Hf Hf Hf O O O O Hf O O O O O O O O O Hf O O O O O P O Al P O P Al P O O O O O O O O O P O O O O P", "tags": "11010110011110111000000011111010111100011100100100101001100110111001000112222112122212121111211211121212221122211211221112111221122222221111221211111111111111111111111111", "positions_angstrom": [[8.059, 3.131, 11.78], [7.758, 2.253, 13.164], [9.562, 9.841, 6.555], [9.479, 6.447, 8.604], [8.583, 8.67, 5.947], [9.568, 3.724, 11.591], [1.007, 1.272, 14.466], [3.155, 3.699, 8.11], [9.185, 4.072, 5.85], [3.054, 5.468, 11.408], [2.745, 0.156, 10.146], [0.529, 10.259, 11.497], [8.532, 7.539, 9.23], [2.905, 9.26, 7.843], [4.024, 8.416, 10.2], [5.492, 3.271, 9.837], [2.795, 9.161, 9.431], [1.441, 1.63, 7.546], [7.373, 2.01, 6.03], [2.531, 6.176, 7.56], [7.741, 3.559, 6.481], [5.068, 5.57, 7.84], [2.299, 7.861, 5.619], [6.284, 1.317, 8.301], [2.13, 10.485, 11.636], [1.187, 3.023, 9.923], [9.356, 8.945, 9.688], [4.018, 4.251, 11.912], [6.289, 0.103, 13.797], [8.574, 0.166, 7.572], [6.54, 9.037, 13.438], [7.752, 3.458, 8.137], [3.938, 8.23, 11.825], [6.83, 2.583, 9.164], [5.38, 3.517, 11.442], [6.263, 1.66, 13.512], [7.122, 0.737, 7.045], [2.515, 6.272, 5.942], [0.587, 4.054, 7.565], [2.831, 9.264, 12.413], [5.326, 2.103, 12.272], [3.499, 5.699, 9.902], [2.121, 0.061, 5.642], [1.067, 1.28, 5.977], [8.533, 7.473, 12.095], [4.037, 5.784, 5.465], [10.129, 0.573, 5.642], [1.444, 8.402, 9.938], [3.575, 5.255, 8.394], [0.416, 9.106, 7.067], [6.817, 4.211, 11.841], [7.108, 8.424, 6.646], [8.236, 6.413, 13.279], [5.492, 5.781, 6.279], [1.964, 9.177, 6.517], [7.869, 7.053, 10.672], [5.341, 8.522, 12.496], [1.657, 3.068, 8.282], [7.347, 8.009, 8.205], [0.666, 3.746, 11.297], [7.901, 8.916, 12.575], [6.373, 9.893, 6.486], [3.4, 6.769, 12.256], [1.462, 5.142, 11.433], [0.08, 8.839, 10.725], [0.985, 2.749, 5.268], [1.237, 5.369, 5.394], [7.778, 2.22, 10.452], [6.233, 7.219, 6.013], [6.572, 4.59, 5.953], [0.334, 4.105, 5.965], [10.134, 7.764, 11.862], [5.271, 5.128, 18.603], [2.461, 8.231, 22.912], [0.698, 3.297, 24.727], [4.21, 7.117, 23.199], [5.956, 5.71, 22.713], [0.69, 6.557, 21.045], [4.213, 6.864, 21.107], [7.714, 0.49, 24.664], [6.073, 0.521, 20.567], [4.206, 3.301, 24.725], [0.704, 0.488, 24.67], [4.204, 1.866, 23.2], [0.064, 3.874, 17.347], [0.71, 7.114, 23.205], [9.313, 5.646, 20.618], [7.702, 3.3, 24.723], [7.547, 7.0, 20.867], [9.462, 6.907, 19.115], [0.888, 1.589, 20.824], [2.93, 1.542, 18.876], [9.452, 4.45, 24.3], [7.779, 1.659, 21.083], [5.809, 5.725, 20.629], [2.448, 0.454, 22.715], [9.575, 0.206, 20.599], [2.365, 6.973, 19.124], [8.018, 2.927, 19.422], [2.452, 4.449, 24.3], [2.576, 5.695, 20.545], [5.954, 2.982, 22.905], [7.987, 6.784, 15.204], [4.202, 5.741, 24.666], [0.7, 1.864, 23.198], [4.216, 8.549, 24.727], [7.947, 8.334, 19.151], [7.696, 9.686, 20.714], [5.955, 4.451, 24.294], [7.71, 8.55, 24.725], [5.96, 8.234, 22.903], [0.79, 8.146, 19.228], [9.915, 3.917, 19.911], [9.453, 5.71, 22.719], [0.802, 2.668, 18.843], [4.373, 4.287, 20.77], [9.463, 9.702, 24.296], [9.464, 8.232, 22.912], [8.062, 3.642, 17.558], [6.048, 2.133, 19.222], [4.22, 1.476, 21.05], [0.715, 8.547, 24.732], [4.055, 6.378, 16.688], [4.216, 3.114, 19.139], [2.44, 0.24, 20.571], [7.705, 1.866, 23.194], [5.963, 9.699, 24.295], [5.489, 7.566, 18.621], [9.669, 10.173, 16.022], [5.957, 0.457, 22.713], [7.701, 5.742, 24.672], [7.71, 7.117, 23.199], [4.207, 0.49, 24.668], [2.451, 2.978, 22.915], [9.458, 0.457, 22.709], [2.446, 5.706, 22.717], [1.128, 1.336, 17.2], [0.769, 9.462, 20.95], [2.273, 4.014, 19.363], [0.483, 8.319, 17.166], [0.704, 5.739, 24.677], [2.461, 9.699, 24.3], [7.482, 4.506, 20.529], [9.452, 2.984, 22.907], [4.165, 3.147, 16.873], [8.988, 5.0, 15.7], [4.423, 9.532, 20.045], [4.09, 2.254, 15.656], [3.562, 0.882, 16.016], [10.469, 1.191, 15.9], [5.282, 6.202, 17.436], [9.317, 2.489, 15.737], [9.238, 3.789, 16.559], [2.642, 0.32, 17.515], [9.75, 8.683, 16.357], [4.015, 9.446, 17.53], [6.652, 6.175, 16.811], [3.021, 2.818, 14.528], [5.444, 2.264, 14.89], [6.622, 8.162, 14.775], [1.17, 3.146, 12.815], [9.541, 9.436, 19.062], [1.903, 9.834, 18.82], [9.698, 7.868, 15.065], [4.943, 9.09, 18.634], [8.396, 8.239, 17.04], [9.48, 1.566, 19.05], [6.315, 9.826, 18.62], [2.628, 1.252, 12.573], [1.923, 2.108, 13.625]]}, "structure_after_r2SCAN": {"cell_angstrom": [10.5, 10.5, 30.0], "elements": "Si O Si O O O O O O Si O O Si O O O Si O O O Si O O O Si O O O O O Si O Si Si Si Si Si Si O O O O O Si Si O O O Si O O Si O Si Si O O Si O Si O O O O Si O O O O O Si O O O O Hf O O O O Hf O O Hf O Hf Hf O O O O O Hf O Hf O Hf O Hf Hf Hf O Hf O Hf O Hf O Hf O O Hf O O Hf O Hf O O O O O O Hf Hf Hf Hf O O O O Hf O O O O O O O O O Hf O O O O O P O Al P O P Al P O O O O O O O O O P O O O O P", "tags": "11010110011110111000000011111010111100011100100100101001100110111001000112222112122212121111211211121212221122211211221112111221122222221111221211111111111111111111111111", "positions_angstrom": [[8.122, 3.148, 11.718], [7.889, 2.228, 13.089], [9.562, 9.841, 6.555], [9.523, 6.38, 8.479], [8.583, 8.67, 5.947], [9.616, 3.767, 11.566], [1.262, 1.084, 14.337], [3.155, 3.699, 8.11], [9.185, 4.072, 5.85], [3.123, 5.431, 11.428], [2.824, 0.072, 10.092], [0.616, 10.146, 11.463], [8.602, 7.449, 9.105], [2.905, 9.26, 7.843], [4.129, 8.36, 10.195], [5.515, 3.273, 9.82], [2.882, 9.073, 9.41], [1.441, 1.63, 7.546], [7.373, 2.01, 6.03], [2.531, 6.176, 7.56], [7.741, 3.559, 6.481], [5.068, 5.57, 7.84], [2.299, 7.861, 5.619], [6.284, 1.317, 8.301], [2.209, 10.404, 11.567], [1.227, 3.021, 9.934], [9.437, 8.862, 9.629], [4.067, 4.19, 11.928], [6.458, 0.058, 13.753], [8.574, 0.166, 7.572], [6.687, 8.984, 13.386], [7.752, 3.458, 8.137], [4.046, 8.188, 11.818], [6.843, 2.581, 9.14], [5.424, 3.476, 11.418], [6.416, 1.6, 13.393], [7.122, 0.737, 7.045], [2.515, 6.272, 5.942], [0.587, 4.054, 7.565], [2.956, 9.249, 12.405], [5.428, 2.02, 12.194], [3.514, 5.664, 9.915], [2.121, 0.061, 5.642], [1.067, 1.28, 5.977], [8.606, 7.396, 11.936], [4.037, 5.784, 5.465], [10.129, 0.573, 5.642], [1.559, 8.287, 9.938], [3.575, 5.255, 8.394], [0.416, 9.106, 7.067], [6.847, 4.183, 11.844], [7.108, 8.424, 6.646], [8.319, 6.301, 13.115], [5.492, 5.781, 6.279], [1.964, 9.177, 6.517], [7.904, 6.988, 10.563], [5.44, 8.467, 12.524], [1.657, 3.068, 8.282], [7.347, 8.009, 8.205], [0.71, 3.754, 11.287], [8.018, 8.831, 12.496], [6.373, 9.893, 6.486], [3.514, 6.729, 12.27], [1.534, 5.116, 11.518], [0.162, 8.736, 10.647], [0.985, 2.749, 5.268], [1.237, 5.369, 5.394], [7.818, 2.229, 10.414], [6.233, 7.219, 6.013], [6.572, 4.59, 5.953], [0.334, 4.105, 5.965], [10.213, 7.65, 11.775], [5.508, 5.073, 18.379], [2.825, 8.12, 22.687], [1.062, 3.187, 24.502], [4.574, 7.006, 22.974], [6.32, 5.6, 22.488], [1.049, 6.446, 20.828], [4.573, 6.769, 20.891], [8.078, 0.38, 24.439], [6.409, 0.441, 20.334], [4.57, 3.191, 24.501], [1.069, 0.378, 24.445], [4.568, 1.756, 22.976], [0.37, 3.779, 17.136], [1.074, 7.004, 22.981], [9.657, 5.538, 20.399], [8.066, 3.189, 24.498], [7.903, 6.899, 20.677], [9.806, 6.811, 18.924], [1.234, 1.483, 20.602], [3.282, 1.438, 18.666], [9.817, 4.339, 24.075], [8.123, 1.567, 20.864], [6.151, 5.624, 20.395], [2.813, 0.343, 22.49], [9.928, 0.115, 20.372], [2.727, 6.877, 18.908], [8.339, 2.83, 19.187], [2.816, 4.338, 24.076], [2.931, 5.601, 20.317], [6.318, 2.871, 22.68], [8.204, 6.674, 14.992], [4.567, 5.63, 24.442], [1.064, 1.753, 22.973], [4.58, 8.439, 24.502], [8.283, 8.241, 18.962], [8.04, 9.601, 20.509], [6.319, 4.34, 24.07], [8.074, 8.439, 24.5], [6.325, 8.123, 22.679], [1.133, 8.039, 18.994], [10.243, 3.805, 19.707], [9.817, 5.599, 22.495], [1.124, 2.585, 18.616], [4.734, 4.186, 20.539], [9.827, 9.592, 24.071], [9.828, 8.121, 22.687], [8.373, 3.556, 17.348], [6.364, 2.058, 19.01], [4.57, 1.338, 20.863], [1.079, 8.436, 24.508], [4.324, 6.371, 16.472], [4.53, 3.053, 18.859], [2.795, 0.133, 20.341], [8.07, 1.755, 22.969], [6.327, 9.588, 24.071], [5.871, 7.502, 18.366], [9.929, 10.033, 15.896], [6.322, 0.346, 22.488], [8.065, 5.632, 24.448], [8.074, 7.006, 22.975], [4.571, 0.38, 24.444], [2.815, 2.867, 22.69], [9.823, 0.346, 22.484], [2.81, 5.595, 22.492], [1.406, 1.214, 17.037], [1.127, 9.355, 20.735], [2.602, 3.917, 19.167], [0.768, 8.166, 16.956], [1.068, 5.628, 24.452], [2.826, 9.589, 24.076], [7.822, 4.426, 20.272], [9.816, 2.874, 22.682], [4.318, 3.125, 16.691], [9.295, 4.9, 15.479], [4.774, 9.432, 19.81], [4.262, 2.231, 15.461], [3.823, 0.831, 15.828], [10.725, 1.046, 15.743], [5.553, 6.122, 17.188], [9.615, 2.373, 15.556], [9.544, 3.694, 16.334], [2.957, 0.23, 17.298], [10.018, 8.537, 16.169], [4.383, 9.387, 17.296], [6.904, 5.975, 16.56], [3.156, 2.762, 14.389], [5.627, 2.284, 14.754], [6.863, 8.119, 14.735], [1.174, 3.06, 12.807], [9.888, 9.332, 18.866], [2.255, 9.717, 18.595], [9.935, 7.742, 14.876], [5.308, 9.019, 18.392], [8.689, 8.096, 16.899], [9.802, 1.469, 18.829], [6.672, 9.768, 18.411], [2.742, 1.262, 12.372], [2.051, 2.033, 13.481]]}, "run_times": ["melt and quench of 2 cells with the learned potential PET-MAD, 64 runs (170 atoms): 2,314 to 6,516 s each on 4 vCPUs (AMD EPYC, Intel Xeon).", "r²SCAN relaxation, 128 runs (170 atoms): 113 to 1,440 s each on 16 vCPUs (AMD EPYC, Intel Xeon).", "HSE06 single point, 3 runs (170 atoms): 576 to 967 s each on 16 vCPUs (AMD EPYC, Intel Xeon)."]}